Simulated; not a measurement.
{"formula": "Cr2MnAl", "space_group": "P4mm", "property": "optical response and colour of a metal", "method": {"name": "r²SCAN", "program": "dft", "known_error": "In our tests on 21 metals, its reflectance near 633 nm missed the measured one by 4 percentage points in the median, but by 19 to 28 in copper, TiN and AuAl₂, and in an earlier test by 38 in VN."}, "notes": ["The spectrum is that of independent particles, without local fields or spin–orbit coupling. The free electrons' damping isn't calculated, but taken as 0.1 eV. The transitions between bands are smeared by 0.1 eV, and their lifetimes, which would smooth peaks and dips, are left out.", "A reflectance is a flat surface's at normal incidence, and the colour is that of its mirror reflection in daylight. They and ε are means over polarisations. The film is free-standing and has that mean ε, and the sunlight is AM1.5G. The sphere is far smaller than the wavelength, and a value for a range is a mean over photon energy.", "These are the figures of the magnetic order that is given, and can change much with that order. The plasma energy and colour can be far off if the moments are false.", "The lowest plasmon is taken as the first energy at which ε₁ rises through zero with an ε₂ under 2, or under 5 if that zero is sharp. The strongest peak of energy loss can lie far higher. Over 8 eV ε₁ often grazes zero, so the plasmon can be many eV wide, and another zero could have counted. Its energy hasn't been tested against measurement.", "The remaining notes are on the crystal's structure and ground state.", "r²SCAN puts the magnetic metals Cr, Fe and Co too low in energy beside many of their compounds, so one that has been made can seem unstable, most of all where that element is among its competing phases.", "r²SCAN can give a metal moments that are too large, or that the real one lacks, and can choose the wrong order.", "r²SCAN's large moments on Cr made several metals' volumes over 5% too large in our tests."], "structure": {"cell": {"a": 3.036, "c": 5.8}, "sites": [["Cr", "1a", 0, 0, 0], ["Cr", "1b", 0.5, 0.5, 0.2381], ["Mn", "1a", 0, 0, 0.4871], ["Al", "1b", 0.5, 0.5, 0.7419]], "relaxed_in": "r²SCAN", "starting_structure": "a calculated one from the Alexandria database"}, "values": {"unscreened_plasma_energy_of_free_electrons_eV": 3.48, "least_unscreened_plasma_energy_over_polarisations_eV": 2.23, "polarisation_of_plasmon_and_onset": "across c", "lowest_plasmon_eV": 17.11, "interband_onset_eV": null, "reflectance_percent": {"450 nm": 48, "550 nm": 47, "633 nm": 49, "650 nm": 49}, "permittivity_at_633_nm": {"ε1": 8.6, "ε2": 20}, "interband_ε2": {"0.5 eV": 27, "0.75 eV": 22, "1 eV": 16, "1.25 eV": 18, "1.5 eV": 22, "2 eV": 19, "3 eV": 19, "5 eV": 8.7}, "colour_CIELAB": {"L*": 75, "a*": 1, "b*": -1, "C*": 1}, "sunlight_absorbed_by_an_opaque_piece_percent": 50, "daylight_through_a_10_nm_film_percent": 23, "width_of_hyperbolic_range_eV": 0.0, "absorption_of_a_small_sphere_in_water_um2_per_um3": {"400 to 700 nm": 10, "700 to 1350 nm": 4.9}, "mean_interband_ε2_from_800_to_2500_nm": 20}, "ground_state": {"method": "r²SCAN", "program": "dft", "energy_above_hull_meV_per_atom": 72, "magnetic_order": "ferrimagnetic"}, "notes_on_the_results": {"notes": ["The free electrons' plasma energy is 3.48 eV (4.0 across c and 2.2 along c). The plasmon is given for light polarised across c, where the crystal conducts best. That polarisation's ε₁ first rises through zero at 1.00 eV, but with an ε₂ of 15 that is too damped to count as a plasmon. The lowest zero that is sharp, or has little loss, is the plasmon at 17.11 eV.", "Up to 8 eV, the mean ε₂ of the transitions between bands has local peaks of 22 at 1.6 eV and 7.0 at 7.2 eV. For light polarised across c, the ε₂ of the transitions between bands is already over 1 at 0.3 eV, the lowest energy that is looked at, so no onset is given. A clear window, in which it stays under 1 just above the plasmon, is looked for only where the plasmon lies under 5 eV.", "At 633 nm, depending on the polarisation, it reflects 48% across c and 51% along c, a contrast of 4 points by the unrounded values.", "The absorption of a small sphere of it in water has no strong, clear peak between 0.5 and 5 eV, but rises to 61 μm² per μm³ by 5 eV. The sphere's plasmon needs ε₁ near −3.5 and a small ε₂.", "From 0.35 eV to 0.99 eV, ε₁ is negative for one polarisation and positive for another, and that is the widest of several such stretches. But to count as hyperbolic it has to be larger in size than ε₂ in both, and no such range is 0.05 eV wide. Within that stretch it comes nearest at 0.58 eV, where ε is −25 + 36i across c and 15 + 21i along c."]}, "run_times": {"this_property": ["r²SCAN single point with independent-particle optics (4 atoms, 3,872 k-points, 968-point k-mesh for the optics, 59 bands, k·p interpolation between the k-points, spin-polarised): 45 s on 4 vCPUs (AMD EPYC)."]}}